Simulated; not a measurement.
{"formula": "C14H14B2N2O12Pt", "space_group": "P-1", "property": "band gap", "method": {"name": "HSE06, without phonons or spin–orbit coupling, but for the values that name the coupling", "program": "dft", "known_error": ""}, "notes": ["If this gap lies between the filled and the empty d levels of Pt, excitations within that shell can absorb light far below it.", "The change that spin–orbit coupling makes to the gap is from HSE06 made self-consistent with it.", "Coordinates of k are in the reciprocal axes of the conventional cell."], "values": {"band_gap_eV": 3.08, "gap_type": "direct", "valence_top_at": "zone-boundary point k = (−0.5, 0.5, 0.5)", "conduction_bottom_at": "zone-boundary point k = (−0.5, 0.5, 0.5)", "least_direct_gap_eV": 3.08, "band_gap_with_spin_orbit_eV": 2.82, "least_direct_gap_with_spin_orbit_eV": 2.82}, "structure": {"cell": {"a": 3.543, "b": 10.005, "c": 12.564, "alpha": 103.26, "beta": 96.93, "gamma": 96.8}, "sites": [["N", "2i", 0.0426, 0.4164, 0.7624], ["H", "2i", 0.0961, 0.8843, 0.6889], ["H", "2i", 0.1238, 0.6501, 0.1033], ["H", "2i", 0.1593, 0.5125, 0.8145], ["H", "2i", 0.1985, 0.4776, 0.6259], ["H", "2i", 0.2754, 0.3342, 0.3614], ["H", "2i", 0.3426, 0.9439, 0.4202], ["H", "2i", 0.3821, 0.8901, 0.219], ["Pt", "1a", 0, 0, 0], ["B", "2i", 0.009, 0.7578, 0.5409], ["C", "2i", 0.07, 0.7377, 0.4163], ["C", "2i", 0.0672, 0.3918, 0.6542], ["C", "2i", 0.1149, 0.681, 0.1914], ["C", "2i", 0.2342, 0.8403, 0.3695], ["C", "2i", 0.2575, 0.8121, 0.257], ["C", "2i", 0.3257, 0.2393, 0.1601], ["C", "2i", 0.4418, 0.2608, 0.0508], ["O", "2i", 0.103, 0.1254, 0.1548], ["O", "2i", 0.1639, 0.8803, 0.6158], ["O", "2i", 0.2113, 0.3491, 0.4371], ["O", "2i", 0.2833, 0.1669, 0.9638], ["O", "2i", 0.3303, 0.6356, 0.948], ["O", "2i", 0.442, 0.3311, 0.2454]], "relaxed_in": "r²SCAN+rVV10", "starting_structure": "a measured one from the Crystallography Open Database"}, "ground_state": {"method": "r²SCAN+rVV10", "program": "dft", "energy_above_hull_meV_per_atom": 230, "band_gap_eV": 1.94, "band_gap_with_spin_orbit_eV": 1.69, "magnetic_order": "none"}, "notes_on_the_results": {"notes": ["The valence bands are as high at the zone-boundary point k = (0.5, 0, 0), to within 0.01 eV."]}, "run_times": {"this_property": ["HSE06 single point with band energies (45 atoms, 24 k-points, bands at 4 k-points): 49 s on 32 vCPUs (Intel Xeon).", "HSE06 single point (45 atoms, 12 k-points): 17 s on 16 vCPUs (Intel Xeon).", "HSE06+SOC single point (45 atoms, 12 k-points): 2.7 min on 16 vCPUs (Intel Xeon).", "Together these used 73 vCPU-minutes."]}}